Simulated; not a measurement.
{"formula": "TaVO4", "space_group": "P2_1/c", "property": "band gap and magnetic moments under pressure", "method": {"name": "r²SCAN+U (U = 1 eV on V), from cells of slightly less and more volume with the shape and atoms relaxed, at 0 K", "program": "dft", "known_error": "In our tests of r²SCAN on nine mostly stiff crystals without moments, the gap's dE/d ln V was on average 1.0 eV from the measured one and its dE/dP 7 meV per GPa, though a soft crystal's error per GPa can be many times that, and those tests say nothing of a magnet's slopes."}, "notes": ["The slopes leave out spin–orbit coupling, which can change them.", "The remaining notes are on the crystal's structure and ground state.", "In our tests on oxides, the gap in r²SCAN with a U missed measured ones by 0.5 eV on average, and was about as often too wide as too narrow.", "r²SCAN+U can choose the wrong magnetic order, or give one to a crystal that really has none."], "caution": "Some of these results are doubtful; see the notes after them.", "structure": {"cell": {"a": 5.603, "b": 4.686, "c": 5.577, "beta": 114.13}, "sites": [["Ta", "2a", 0, 0, 0], ["V", "2d", 0.5, 0, 0.5], ["O", "4e", 0.144, 0.204, 0.3399], ["O", "4e", 0.3417, 0.6963, 0.6444]], "relaxed_in": "r²SCAN+U (U = 1 eV on V)", "starting_structure": "a calculated one from the Alexandria database"}, "values": {"gap_slope_with_pressure_meV_per_GPa": -8.0, "gap_slope_with_log_volume_eV": 1.81, "least_direct_gap_slope_with_log_volume_eV": 0.53, "log_moment_slope_with_log_volume": 0.27, "hydrostatic_bulk_modulus_GPa": 227}, "ground_state": {"method": "r²SCAN+U", "program": "dft", "energy_above_hull_meV_per_atom": 8, "band_gap_eV": 1.1, "band_gap_with_spin_orbit_eV": 1.1, "magnetic_order": "antiferromagnetic"}, "notes_on_the_results": {"notes": ["With 2% less and more volume (steps of 0.02 in ln V), and the shape and atoms relaxed, in the same magnetic order, the pressure changes by +4.75 and −4.31 GPa, which is a bulk modulus of 227 GPa. Each 1% of volume changes a by 0.36%, b by 0.38% and c by 0.28%, and the angles too.", "The r²SCAN+U gap changes by −37 meV when squeezed and by +35 meV when stretched, so dE/d ln V is 1.81 eV and dE/dP is −8.0 meV per GPa.", "The least direct gap changes by −11 meV when squeezed and by +10 meV when stretched, so its dE/d ln V is 0.53 eV and its dE/dP is −2.3 meV per GPa.", "The integral of the spin density's size, which is 0.35 μB per atom, changes by −0.52% when squeezed and by +0.55% when stretched, so d ln m/d ln V is 0.27.", "A slope of under 1 eV in the volume is within the method's error, so even its sign is unsure.", "The remaining notes are on the crystal's structure and ground state.", "The crystal lies 8 meV per atom above another structure of this formula, one from the Materials Project in space group I4_1md."]}, "run_times": {"this_property": ["r²SCAN+U relaxation in a fixed cell, 7 runs (24 atoms, 144 k-points, spin-polarised): from 56 s to 2.0 min (both of those: 3 steps) on 16 vCPUs (AMD EPYC), summing to 10 min.", "r²SCAN+U single point with band energies, 3 runs (24 atoms, 144 k-points, spin-polarised): from 30 s (bands at 45 k-points) to 39 s (bands at 46 k-points) on 16 vCPUs (AMD EPYC), summing to 1.8 min.", "Together these used 3.1 vCPU-hours."]}}